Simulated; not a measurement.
{"formula": "KBeCrS3", "space_group": "Cmcm", "property": "magnetocrystalline anisotropy and orbital moments", "method": {"name": "r²SCAN with spin–orbit coupling, in the projected form, by second variation, without the spins' canting", "program": "dft", "known_error": "On insulators with first-row d³ or high-spin d⁵ ions in our tests, it missed the measured anisotropy by up to 0.35 meV per magnetic atom. On eight of those in the DFT code, second variation missed by up to 0.13 meV, which was half of that crystal's measured value, and gave the wrong sign for one with a tiny anisotropy. r²SCAN has no unique form for spins that can tilt. On 60 random magnets with small cells, in the DFT code but with older PAW data and coarser k-meshes, the spin–orbit part in its multicollinear form, which we trust less, differed from the projected form's by a median of 21%, and had the other sign for 6."}, "notes": ["These values belong to the calculated collinear order, which may well not be the real one, and another order would have others.", "The anisotropy is for 0 K, and includes the dipolar energy. We haven't tested the orbital moments against measurements.", "The remaining notes are on the crystal's structure and ground state.", "r²SCAN can choose the wrong magnetic order, or give one to a crystal that really has none."], "caution": "Some of these results are doubtful; see the notes after them.", "values": {"anisotropy_constant_MJ_per_m3": 0.038, "anisotropy_energy_meV_per_magnetic_atom": 0.028, "easy_axis": "a", "hard_axis": "c", "direction_is_clear_of_the_known_error": false, "orbital_moments_μB": {"spins along a": {"Cr": -0.018}, "spins along b": {"Cr": -0.016}}}, "structure": {"cell": {"a": 3.561, "b": 14.018, "c": 9.373}, "sites": [["K", "4c", 0, 0.2574, 0.25], ["Be", "4c", 0, 0.5347, 0.25], ["Cr", "4a", 0, 0, 0], ["S", "4c", 0, 0.9455, 0.25], ["S", "8f", 0, 0.3894, 0.5602]], "relaxed_in": "r²SCAN", "starting_structure": "a calculated one from the Open Quantum Materials Database"}, "ground_state": {"method": "r²SCAN", "program": "dft", "energy_above_hull_meV_per_atom": 0, "magnetic_order": "antiferromagnetic"}, "notes_on_the_results": {"notes": ["In the calculated order, spins are parallel out to 3.56 Å, and opposed in all of the Cr–Cr pairs at 4.69 Å and in all at 5.89 Å. The real crystal's pattern can be another.", "Spin–orbit coupling is added to the collinear state by second variation. In r²SCAN the spin moments within atomic spheres are Cr ±2.77 μB. Without spin–orbit coupling, and on a rough k-mesh, the gap is about 1.7 eV.", "The easiest direction comes out as a. Spins along b cost 0.0278 meV per magnetic atom more, and along c, the hardest, 0.0403. The barrier between the first two is K = 0.0381 MJ/m³. K is less than semilocal functionals usually miss by in an insulator, so which direction is easier isn't settled.", "In meV per magnetic atom, the energy along b less that along a is made of +0.0026 from spin–orbit coupling in second variation and +0.0251 from the dipolar fields between the atoms (without a sample's shape). Half the change in each element's spin–orbit energy is K +0.0003, Be +0.0000, Cr +0.0044, S −0.0021. That splits what two elements cause together equally between them, and would add up to the first part if second order were exact.", "Orbital moments are means over a site's atoms, projected on orthogonalised (Löwdin) atomic orbitals, in second variation, and positive where parallel to the atom's spin.", "The dipolar part is summed over the spin density of the run without spin–orbit coupling. It leaves out each atom's field on itself, taking an atom to be all the points that lie nearest to it. With touching spheres as the atoms, it would be +0.0232 meV per magnetic atom, in place of +0.0251.", "In its projected form, r²SCAN sees the spin density only along the direction that is being tested, so a tilt of the spins away from that direction has no exchange field. Symmetry lets the spins cant when they lie along some of these directions. The projected form leaves out the energy of that canting, which can exceed the whole anisotropy, and reverse its sign. Second variation in the multicollinear form, which includes canting but can also give an ion a false anisotropy, above all one of spin ½, would make the whole energy along b less that along a −0.0253 meV per magnetic atom, in place of +0.0278, and b the easiest direction.", "The finest k-mesh has 480 points, with a smearing of 0.05 eV. The directions are compared by their free energies at that smearing. The PAW data and the cutoff, of 528 eV, are the defaults of the DFT code.", "The remaining notes are on the crystal's structure and ground state.", "Without a U, the gap in r²SCAN of a compound with moments on an open d shell can be several times too narrow."]}, "run_times": {"this_property": ["r²SCAN single point (12 atoms, 60 k-points, spin-polarised): 22 s on 4 vCPUs (Intel Xeon).", "NumPy and SciPy, dipolar sum over the spin density: 11 s on 4 vCPUs (Intel Xeon).", "r²SCAN single point with force-theorem magnetic anisotropy, continued from the converged state, 3 runs (12 atoms, 60 k-points, spin-polarised): from 51 s to 3.6 min (480-point k-mesh for the non-self-consistent bands) on 4 vCPUs (Intel Xeon), summing to 7.3 min.", "Together these used 31 vCPU-minutes."]}}